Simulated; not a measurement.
{"formula": "Ti2CS", "space_group": "P6_3/mmc", "property": "sound speeds, the Debye temperature, and rough estimates of the thermal conductivity", "method": {"name": "Christoffel's equation for sound, starting from the crystal as relaxed in optB88-vdW", "program": "VASP 6.6.1", "run_in": "optB88-vdW", "by_quantity": ["Debye temperature, longitudinal speed of sound, transverse speed of sound: optB88-vdW, from the elastic constants"], "in_general": "The elastic constants, from strained cells in the ground state's own method, give the speeds and the Debye temperature. Cahill's model gives the conductivity of a glass, and Slack's formula a rough one for the crystal, with no scattering calculated and the anharmonicity guessed from Poisson's ratio. In our test on 51 measured crystals, with r²SCAN's elastic constants, Slack's was typically off by a factor of 2.6, either way. The ground state's own program gives the stresses. Our own scripts fit the elastic constants to them, and apply the published formulas."}, "structure": {"cell": {"a": 3.207, "c": 11.249}, "sites": [["Ti", "4f", "1/3", "2/3", 0.5989], ["C", "2a", 0, 0, 0], ["S", "2c", "1/3", "2/3", 0.25]], "relaxed_in": "optB88-vdW", "starting_structure": "a measured one from the Crystallography Open Database"}, "values": {"longitudinal_sound_speed_of_a_polycrystal_in_km/s": 8.81, "shear_sound_speed_of_a_polycrystal_in_km/s": 5.37, "Debye_mean_of_the_sound_speeds_in_km/s": 5.92, "highest_sound_speed_in_any_direction_in_km/s": 9.11, "lowest_sound_speed_in_any_direction_in_km/s": 5.04, "acoustic_impedance_of_a_polycrystal_in_MRayl": 40.8, "Debye_temperature_from_the_elastic_constants_in_K": 758, "least_lattice_thermal_conductivity_at_300_K_by_Cahill's_model_in_W/(m_K)": 1.45, "lattice_thermal_conductivity_at_300_K_by_Slack's_formula_in_W/(m_K)": null}, "notes_on_the_results": {"notes": ["Sound, from the elastic constants by VASP's optB88-vdW: in a polycrystal 8.81 km/s lengthwise and 5.37 in shear, from a bulk modulus of 182 GPa, a shear modulus of 133 GPa and a density of 4.63 g/cm³. Its acoustic impedance is 40.8 MRayl.", "The three waves' speeds in km/s are 8.48, 5.86 and 5.04 along a; 8.77, 5.86 and 5.86 along c. Over all directions they range from 5.04 to 9.11.", "Debye temperature: 758 K, from a mean speed of 5.92 km/s, which is over the single crystal's directions and weights the slowest waves most.", "Cahill's model gives 1.45 W/(m K) at 300 K for the conductivity that its lattice would have as a glass, which is roughly the least that it could have.", "In optB88-vdW it is a metal, whose electrons carry and scatter heat, so Slack's estimate is left out."]}, "run_times": {"this_calculation": ["The learned potential PET-OMat, finite-difference Hessian to precondition DFT's relaxation, 4 runs (8 atoms): 9 to 10 s each on 4 vCPUs (AMD EPYC), summing to 38 s.", "VASP, optB88-vdW relaxation in a fixed cell for the elastic constants, 4 runs (8 atoms, 2,646 k-points, 3 steps): 7.6 to 32 min each on 16 vCPUs (Intel Xeon), summing to 76 min.", "Together these used 20 vCPU-hours."]}}